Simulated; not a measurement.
{"formula": "SrAuTeO6", "space_group": "C2", "property": "magnetic ground state among collinear orders", "method": {"name": "r²SCAN", "program": "dft", "known_error": "On insulators without a U in our tests, it told rightly whether a magnet has a net moment or is an antiferromagnet in 124 of 135, missed measured ordered moments by 0.4 μB on average, and gave an order to 9 of 22 that really have none. Its competing phases and elements may have used one too. Put on one zero, their energies agreed within 0.13 meV per atom in nine of ten, but about one magnetic run in fifty ended in another state."}, "notes": ["The moments are spins alone, and a site's is that within a sphere whose radius is about 0.4 of its atom's shortest bond.", "A label such as O2 counts that element's sites, in the structure's order.", "The values with spin–orbit coupling rest on a further run, with no atom moved and the spins started along c. All the others leave it out."], "caution": "Some of these results are doubtful; see the notes after them.", "values": {"magnetic_order": "antiferromagnetic", "kind_of_order_is_decided_in_this_method": true, "net_moment_μB_per_formula_unit": 0.0, "site_moments_μB": {"Au": [0.32, -0.32], "O2": [0.22, -0.22]}, "with_spin_orbit": {"sizes_of_spin_moments_μB": {"Au": 0.32, "O": {"from": 0.01, "to": 0.22}}}, "without_it_on_the_same_k_points": {"sizes_of_spin_moments_μB": {"Au": 0.32, "O": {"from": 0.01, "to": 0.22}}}, "list_of_orders": [{"order": "the ground state's order (spins opposed in half of the Au–Au pairs at 5.30 Å and none at 5.36 Å)", "energy_meV_per_magnetic_atom": -6.9}, {"order": "spins opposed in half of the Au–Au pairs at 5.30 Å and all at 5.36 Å", "energy_meV_per_magnetic_atom": -5.8}, {"order": "spins opposed in none of the Au–Au pairs at 5.30 Å and all at 5.36 Å", "energy_meV_per_magnetic_atom": -1.1}, {"order": "spins opposed in all of the Au–Au pairs at 5.30 Å and all at 5.36 Å", "energy_meV_per_magnetic_atom": -1.0}, {"order": "parallel spins", "energy_meV_per_magnetic_atom": 0}]}, "structure": {"cell": {"a": 5.429, "b": 9.096, "c": 5.359, "beta": 91.46}, "sites": [["Sr", "2a", 0, 0, 0], ["Au", "2b", 0, 0.6715, 0.5], ["Te", "2b", 0, 0.3366, 0.5], ["O", "4c", 0.129, 0.5008, 0.7012], ["O", "4c", 0.1546, 0.2026, 0.725], ["O", "4c", 0.1963, 0.8279, 0.6903]], "relaxed_in": "r²SCAN", "starting_structure": "a calculated one from the Alexandria database"}, "ground_state": {"method": "r²SCAN", "program": "dft", "energy_above_hull_meV_per_atom": 78}, "notes_on_the_results": {"notes": ["By their coarse meshes of k-points, the list's energies can be several meV off.", "Spins are opposed in half of the Au–Au pairs at 5.30 Å and in none at 5.36 Å. The spins form alternating (110) layers, 4.7 Å apart.", "This is the lowest state found from seven collinear starts. The list's distances and energies, per Au, are from rougher runs with fewer k-points, on the structure relaxed from parallel spins. With the full k-points, and relaxed only where that promised a gain, this state lies 6.9 meV per Au below parallel spins. Relaxing this order promised next to no gain, so its structure is the one to which the parallel start relaxed. The list leaves out further states, from +0.1 up.", "Without a U, the gap in r²SCAN of a compound with moments on an open d shell can be several times too narrow."]}}